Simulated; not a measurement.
{"formula": "BaSrBi2O6", "space_group": "P2_1", "property": "lattice thermal conductivity", "of": {"temperature_K": 600}, "method": {"name": "the phonons' Boltzmann equation with three-phonon, four-phonon and isotope scattering, and wave-like tunnelling between branches, on forces from r²SCAN", "program": "The DFT code, phono3py 4.13 and FourPhonon 1.3, with our own scripts for the force constants", "known_error": "In our tests near 300 K, some in PBEsol, crystals that were too anharmonic for this method or had imaginary modes came out at 0.3 to 4 times the measured value."}, "notes": ["Ba and Sr are ordered here on sites with like surroundings, over which a real sample may mix them at random. The conductivity is the ordered model's. Scattering by disorder is left out, so the disordered alloy's may be several times lower, above all where it mixes unlike masses.", "An element's sites are numbered in the order in which the structure lists them.", "Wavevectors q are in the reciprocal axes of the conventional cell.", "The vibrations are calculated without spin–orbit coupling, which can shift them with such heavy atoms.", "The remaining notes are on the crystal's structure and ground state.", "With spin–orbit coupling a gap in r²SCAN is usually too narrow, so it needn't be nearer the real one than the gap without."], "caution": "Some of these results are doubtful; see the notes after them.", "values": {"conductivity_W_per_m_K": null}, "structure": {"cell": {"a": 6.044, "b": 6.135, "c": 8.67, "beta": 90.56}, "sites": [["Ba", "2a", 0.2417, 0, 0.0014], ["Sr", "2a", 0.2616, 0.9242, 0.5], ["Bi", "2a", 0.2472, 0.4691, 0.2604], ["Bi", "2a", 0.2482, 0.4681, 0.7407], ["O", "2a", 0.0378, 0.7737, 0.7784], ["O", "2a", 0.0523, 0.7549, 0.2186], ["O", "2a", 0.1491, 0.5071, 0.4962], ["O", "2a", 0.3175, 0.4534, 0.0224], ["O", "2a", 0.4436, 0.193, 0.3128], ["O", "2a", 0.4763, 0.1717, 0.6884]], "relaxed_in": "r²SCAN", "starting_structure": "a guess, made by putting other elements into another crystal's structure, and relaxing or resizing it with learned potentials"}, "ground_state": {"method": "r²SCAN", "program": "dft", "energy_above_hull_meV_per_atom": 4, "magnetic_order": "none"}, "notes_on_the_results": {"notes": ["The conductivity isn't settled, since at 600 K the calculated widths of its phonons are on average 12.8% of their frequencies, and we trust this perturbation theory only up to 8%. The fitted force constants give no imaginary phonon.", "The solution itself came to 1.09 W/(m K), as a mean over directions. That and the figures below may be far off, and count as no values. In our tests, crystals that were too anharmonic mostly came out at 0.4 to 0.9 times their measured conductivities, but CuI at 4 times. The force constants were fitted to the forces in 142 randomly displaced supercells, with Born charges found by perturbation theory with r²SCAN.", "By direction, the solution came to 1.13 W/(m K) along a, 1.09 along b and 1.06 along c.", "The heat capacity is 2.48 MJ/(m³ K). In displacements as large as classical thermal motion's, the cubic forces are 26% of the harmonic ones. The strongest bonds set that figure, which says little of a loosely held atom. Over all the modes, most of which carry little heat, the phonons' widths are on average 12.8% of their frequencies. Four-phonon collisions make 22% of the scattering of those that carry the heat.", "Half of the heat is carried by phonons below 43 cm⁻¹, and nine tenths below 396, in a spectrum that reaches 585. Half is carried by free paths of over 7.1 nm, in modes that hold 0.42% of the heat capacity. Half is carried by phonons that are faster than 2.4 km/s, and half by those that live longer than 3.0 ps. These medians follow whichever modes still carry the heat, so more scattering can raise them.", "By frequency, in steps of 50 cm⁻¹ from zero, the shares of the heat are 60, 16, 5, 1, 1, 2, 2, 4 and 6%, with 3% above 450. By branch, counted from the lowest at each wavevector, the first 6 carry 20, 24, 24, 1, 1 and 1%, and the other 54 together 29%.", "These are the 8 modes with the largest shares of the heat on this mesh of 315 wavevectors, each with its number of equivalent wavevectors, its frequency, speed and lifetime, and their joint share: branch 3 at q = (1/9, 0, 0), ×2, 29 cm⁻¹, 4.6 km/s, 8.6 ps, 4.7%; branch 3 at q = (0, 1/7, 1/5), ×4, 51 cm⁻¹, 4.3 km/s, 3.2 ps, 3.5%; branch 3 at q = (0, 1/7, 0), ×2, 37 cm⁻¹, 4.4 km/s, 4.6 ps, 3.3%; branch 3 at q = (0, 0, 1/5), ×2, 34 cm⁻¹, 4.2 km/s, 4.9 ps, 3.1%; branch 2 at q = (0, 0, 1/5), ×2, 20 cm⁻¹, 2.5 km/s, 13 ps, 3.0%; branch 1 at q = (0, 0, 1/5), ×2, 18 cm⁻¹, 2.5 km/s, 12 ps, 2.7%; branch 1 at q = (0, 1/7, 0), ×2, 20 cm⁻¹, 2.6 km/s, 10.0 ps, 2.4%; branch 2 at q = (1/9, 1/7, 0), ×4, 25 cm⁻¹, 2.4 km/s, 7.1 ps, 2.4%. The modes nearest Γ also stand for the longer waves that the mesh misses, so their shares, and those of the lowest frequencies, depend on the mesh. The four-phonon rates are sampled at random, so the lifetime and share of a mode that is scattered mostly that way can be far off.", "It would be 13% higher without four-phonon scattering, the same with one isotope of each element, and the same by relaxation times, which treat every collision as resisting the flow. Tunnelling between modes gives 58% of it, or 0.64 W/(m K), which is left out of the shares of the heat above. Our own correction for the longest sound waves, which phono3py's mesh samples poorly, gives 8% of the conductivity. In grains of 100 nm, whose walls scatter every phonon, it is 1.04 W/(m K), or 95% as much. That includes 0.64 W/(m K) of tunnelling, which was calculated again with the walls' scattering added to the modes' widths. Of the heat in those grains, tunnelling aside, half is carried below 46 cm⁻¹ and nine tenths below 400, and the lowest three branches carry 63%. With tunnelling, the conductivity within such a grain is 1.07 W/(m K) along a, 1.04 along b and 1.01 along c. Tunnelling isn't calculated again for the mean values without four-phonon scattering and with one isotope of each element, but is held at 0.64 W/(m K).", "By the fitted force constants, the lowest optical mode at Γ is 65 cm⁻¹, with 44% of its kinetic energy on Bi (35% on Bi1), 26% on Ba, 16% on O and 13% on Sr; and the lowest mode of the waves that double the cell, at q = (0, 1/2, 1/2), is 41 cm⁻¹, with 35% of its kinetic energy on Bi (34% on Bi2), 29% on Ba, 20% on O and 16% on Sr. A mode can be low because its atoms are heavy, so these shares needn't show which atom is held most loosely.", "At 600 K its phonons are strongly damped. Heat then also shifts their frequencies, which is left out, and can change the value by a third or more.", "A separate calculation of its harmonic spectrum, by frozen waves, found no imaginary mode at its own wavevectors.", "The remaining notes are on the crystal's structure and ground state.", "At its size, the gap in r²SCAN is typically 20 to 40% too narrow, by our tests, and can be under half the real one."]}, "run_times": {"this_property": ["Drawing of randomly displaced supercells: 3 s on 4 vCPUs (AMD EPYC).", "r²SCAN single point, 146 runs: from 7 s (80 atoms, 4 k-points) to 62 s (100 atoms, 2×2×2 k-mesh) on 16 vCPUs, summing to 44 min.", "r²SCAN DFPT permittivity and Born charges with their ground state (20 atoms, 72 k-points, 245-point k-mesh for the density and further k-points of its own for the field's response): 2.1 min on 16 vCPUs (AMD EPYC).", "phono3py and FourPhonon, phonon Boltzmann transport with three-phonon scattering and randomly sampled four-phonon processes, after a fit of force constants to given forces (20 atoms, 315 three-phonon q-points): 13 min on 16 vCPUs (AMD EPYC).", "Together these used 16 vCPU-hours."]}}